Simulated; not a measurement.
{"formula": "Ti2Ru3As2", "space_group": "R3m", "property": "point defect", "of": {"defect": "As vacancy", "site": ["As", "3a", 0, 0, 0.2523]}, "method": {"name": "DD-RSH-CAM supercell at one k-point, with the atoms held where r²SCAN left them after a search in PBEsol, and corrected for its size", "program": "VASP 6.6.1, with our DFT code for the band gap and the permittivities, and pydefect 0.10.1 for the correction"}, "notes": ["This method has missed carriers that trap themselves on low-spin Co in its oxides, so it may miss one on Ru here, and a level near a band edge may in truth be deeper."], "caution": "Some of these results are doubtful; see the notes after them.", "values": {"host_band_gap_eV": 0.57, "stable_charges": null, "transition_levels": [{"charges": "0/-1", "above_valence_band_eV": null, "below_conduction_band_eV": null}, {"charges": "-1/-3", "above_valence_band_eV": null, "below_conduction_band_eV": null}]}, "structure": {"cell": {"a": 4.211, "c": 20.565}, "sites": [["Ti", "3a", 0, 0, 0], ["Ti", "3a", 0, 0, 0.4889], ["Ru", "3a", 0, 0, 0.1227], ["Ru", "3a", 0, 0, 0.6173], ["Ru", "3a", 0, 0, 0.8719], ["As", "3a", 0, 0, 0.2523], ["As", "3a", 0, 0, 0.7403]], "relaxed_in": "r²SCAN", "starting_structure": "a calculated one from the Open Quantum Materials Database"}, "ground_state": {"method": "r²SCAN", "program": "our DFT code", "energy_above_hull_meV_per_atom": 29, "magnetic_order": "none"}, "notes_on_the_results": {"notes": ["Charges from +3 to −3 were calculated, in a supercell of 77 atoms whose images lie 11.1 Å apart. There, at one mean-value k-point, away from Γ, VASP relaxed 14 defect structures with PBEsol, and then, with r²SCAN, the best at each charge that the defect held. A relaxation stops, often at its first step in the second functional, once it is predicted to gain under 4 meV more in the first or 8 meV in the second, and that gain is counted. One that runs out of steps may have up to 50 meV left. The size correction (after Kumagai and Oba) uses a static permittivity of 49 to 54 by axis. Of two sites it is on the one that is lowest at a charge of +1, by 0.60 eV in PBEsol. Its other charges were started only there, and on another site its levels may differ.", "VASP then ran DD-RSH-CAM on two of the defect's structures and on the perfect cell, with the atoms held. Those are the states that were stable in r²SCAN or might become so, and the hybrid hasn't tested any other charge. The valence-band top is the perfect cell's highest level, moved by r²SCAN's step from its k-point to the true top, and the gap of 0.6 eV is DD-RSH-CAM's by our DFT code. DD-RSH-CAM's share of exact exchange falls from 100% at short range to 4% at long range, which is the inverse of the crystal's electronic permittivity, and is half way between at 0.3 Å. Where a band edge is made of d levels whose shell isn't full, DD-RSH-CAM's gap can be far too wide: by 1 to 3 eV in the monoxides from MnO to NiO (Liu et al., 2020, J. Phys.: Condens. Matter 32, 015502). In our tests it is 0.7 eV too wide in TiO₂, whose shell is empty, and in LiCoO₂, whose cobalt has no moment, it is 6.5 eV where HSE06 gives 4.2.", "As the Fermi level rises through the gap, the defect's charge seems to go from 0 to −1, then −3. (0/−1) isn't settled: at a charge of 0, not every starting structure settled in the search for a distortion that traps its hole. (−1/−3) isn't settled: at a charge of −2, its hole might trap itself in so polar a crystal, and no distortion that would trap it was calculated. The charge of −1 may not be stable at all, since the state at a charge of −2 may lie lower. It isn't known whether the defect can turn positive.", "Counting from the valence-band top, the study from r²SCAN's energies, in HSE06's gap of 0.9 eV, has (0/−1) not settled; (−1/−2) not settled; (−2/−3) not settled. Not all of that study's levels are settled.", "At a charge of −1, its 7 nearest Ru (at first 2.52 to 2.67 Å away) move about 0.05 Å inwards, and its 3 nearest Ti (at first 2.95 Å away) move about 0.05 Å outwards. At a charge of −3, its 7 nearest Ru (at first 2.52 to 2.67 Å away) move about 0.05 Å inwards, and its 3 nearest Ti (at first 2.95 Å away) move about 0.05 Å inwards.", "At a charge of −1 and −3 a carrier has a wide orbital, which in so small a cell gains up to 0.07 eV too much by exchange with itself, so it may be bound that much less.", "These further numbers aren't settled. By DD-RSH-CAM's own states, at −1 and −3, (−1/−3) lies 0.04 eV above the valence-band top. The energy of so spread a hole depends on the cell. At its one k-point, the perfect crystal's highest filled level lies 0.32 eV below the valence-band top, and the hole gains up to 0.07 eV by exchange with itself.", "The study in r²SCAN has these doubts, which the hybrid hasn't tested. A separate search, for the crystal's doping limits, found this defect lower, with a formation energy at the valence-band top of 4.25 eV at a charge of −4, though perhaps on another site. So a stable charge or a level may be missing or wrong here.", "In r²SCAN another spin lay about as low at a charge of −3. The hybrid wasn't run with that spin, so such a charge may be more stable than it seems here.", "The remaining notes are on the crystal's structure and ground state.", "At its size, the gap in r²SCAN is typically 20 to 40% too narrow, by our tests, and can be under half the real one."], "on_the_method": {"known_error": "This sort of defect wasn't checked systematically, but donors' levels deeper than 0.1 eV were 0.4 eV from measured ones on average, and anion vacancies' 0.2 eV."}}, "run_times": {"this_property": ["Our DFT code, r²SCAN DFPT permittivity and Born charges with their ground state (7 atoms, 392 k-points, further k-points of its own for the field's response): 19 s on 16 vCPUs (AMD EPYC).", "Our DFT code, RPA@r²SCAN dielectric matrix at one q-point with its ground state (7 atoms, 4 k-points, 945 empty bands, 150 eV screening cutoff): 10 s on 16 vCPUs (Intel Xeon).", "Our DFT code, DD-RSH-CAM single point (7 atoms, 196 k-points): 52 s on 16 vCPUs (Intel Xeon).", "Our DFT code, DD-RSH-CAM's screened stand-in single point with band energies (7 atoms, 196 k-points, bands at 2 k-points): 80 s on 16 vCPUs (Intel Xeon).", "Our DFT code, r²SCAN single point (7 atoms, 108 k-points): 7 s on 4 vCPUs (Intel Xeon).", "Our DFT code, HSE06 single point with band energies (7 atoms, 196 k-points, bands at 2 k-points): 60 s on 16 vCPUs (Intel Xeon).", "Our DFT code, r²SCAN single point with band energies (7 atoms, 196 k-points, bands at 4 k-points): 10 s on 4 vCPUs (Intel Xeon).", "Our DFT code, r²SCAN DFPT Γ-point phonons, permittivity and Born charges with their ground state (7 atoms, 392 k-points, further k-points of its own for the field's response): 32 s on 16 vCPUs (AMD EPYC).", "pydefect, finite-size charge corrections, 18 runs: 1 to 4 s each on 4 vCPUs, summing to 49 s.", "Its runs, timed or not, include those on the perfect crystal, and the semilocal search for the defect's structures."]}}